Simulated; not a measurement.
{"formula": "Ca2Al2O5", "space_group": "Fmmm", "property": "point defect", "of": {"defect": "Mg on Al's site", "site": ["Al", "8g", 0.3232, 0, 0]}, "method": {"name": "HSE06 supercell at one k-point, with the atoms held where r²SCAN left them after a search in PBEsol, and corrected for its size", "program": "VASP 6.6.1, with our DFT code for the band gap and the permittivities, and pydefect 0.10.1 for the correction", "known_error": "Only two deep acceptors' levels were checked, which were 0.06 and 0.13 eV deeper than measured; it binds localised holes less deeply than our study in r²SCAN, by up to 2 eV in the widest gaps."}, "notes": ["Charges from +1 to −1 were calculated, in a supercell of 90 atoms whose images lie 11.0 Å apart. There, at one mean-value k-point, away from Γ, VASP relaxed eleven defect structures with PBEsol, and then, with r²SCAN, the best at each charge that the defect held. A relaxation stops, often at its first step in the second functional, once it is predicted to gain under 4 meV more in the first or 8 meV in the second, and that gain is counted. One that runs out of steps may have up to 50 meV left. The size correction (after Kumagai and Oba) uses a static permittivity of 9.8 to 11.7 by axis. Of two sites it is on the one that is lowest at a charge of −1, by 0.13 eV in PBEsol. Its other charges were started only there, and on another site its levels may differ.", "Only the nearest neighbours are listed, so longer bonds may be left out.", "The remaining notes are on the crystal's structure and ground state.", "The crystal lies 28 meV per atom above another structure of this formula, a measured one (COD 9002389) in space group Ima2.", "The gap in r²SCAN is typically 20 to 30% too narrow, by our tests."], "caution": "Some of these results are doubtful; see the notes after them.", "values": {"host_band_gap_eV": 5.16, "stable_charges": [0, -1], "further_charges_may_be_stable": true, "transition_levels": [{"charges": "0/-1", "above_valence_band_eV": null, "below_conduction_band_eV": null}]}, "structure": {"cell": {"a": 7.439, "b": 7.616, "c": 14.447}, "sites": [["Ca", "16m", 0, 0.227, 0.1437], ["Al", "8d", 0.25, 0, 0.25], ["Al", "8g", 0.3232, 0, 0], ["O", "8f", 0.25, 0.25, 0.25], ["O", "8h", 0, 0.3356, 0], ["O", "8i", 0, 0, 0.2619], ["O", "16n", 0.2185, 0, 0.1082]], "relaxed_in": "r²SCAN", "starting_structure": "a calculated one from the Alexandria database"}, "ground_state": {"method": "r²SCAN", "program": "our DFT code", "energy_above_hull_meV_per_atom": 28, "magnetic_order": "none"}, "notes_on_the_results": {"notes": ["VASP then ran HSE06 on two of the defect's structures and on the perfect cell, with the atoms held. Those are the states that were stable in r²SCAN or might become so, and the hybrid hasn't tested any other charge. The valence-band top is the perfect cell's highest level, moved by r²SCAN's step from its k-point to the true top, and the gap of 5.2 eV is HSE06's by our DFT code.", "As the Fermi level rises through the gap, the defect's charge goes from 0 to −1. (0/−1) isn't settled: at a charge of 0, the study in r²SCAN, with self-interaction taken out, traps its hole, and the hybrid binds it less than that study does, and by under 0.6 eV if at all, on a structure from that study. It isn't known whether the defect can turn positive.", "Counting from the valence-band top, the study from r²SCAN's energies, in the same gap, has (0/−1) at 0.80 eV. That study's energy at a charge of 0 isn't plain r²SCAN's, whose self-interaction tends to spread a carrier. The trapped hole's energy is taken from its orbital, as calculated in the same structure without that carrier.", "At a charge of −1, it has 4 O at 1.89 to 2.01 Å, where Al had 4 O at 1.75 to 1.82 Å.", "With self-interaction taken out, the study in r²SCAN traps a hole 0.80 eV from the valence-band top, at a charge of 0. Methods can differ by half an eV or more on such a carrier, even on one structure.", "These further numbers aren't settled. A state at a charge of 0 isn't counted, since a carrier is bound less than in r²SCAN with its self-interaction taken out. If it is counted, then by HSE06's own states, at 0 and −1, (0/−1) lies 0.18 eV above the valence-band top.", "No starting structure put a second hole into the first one's distortion, so a state with two may lie lower than any here, which would deepen its level or add one.", "HSE06 often makes so wide a gap too narrow, by a few tenths of an eV or, in the widest, by over 2 eV, so levels may lie further from one edge or both than is given, and one just inside the true gap may be missed."]}, "run_times": {"this_property": ["Our DFT code, r²SCAN single point (18 atoms, 45 k-points): 8 s on 4 vCPUs (AMD EPYC).", "Our DFT code, HSE06 single point (18 atoms, 32 k-points): 25 s on 16 vCPUs (AMD EPYC).", "Our DFT code, r²SCAN single point with band energies (18 atoms, 96 k-points, bands at 4 k-points): 15 s on 4 vCPUs (AMD EPYC).", "Our DFT code, r²SCAN DFPT Γ-point phonons, permittivity and Born charges with their ground state (18 atoms, 45 k-points, further k-points of its own for the field's response): 24 s on 16 vCPUs (AMD EPYC).", "pydefect, finite-size charge corrections, 18 runs: 2 to 3 s each on 4 vCPUs (AMD EPYC), summing to 42 s.", "Its runs, timed or not, include those on the perfect crystal, and the semilocal search for the defect's structures."]}}